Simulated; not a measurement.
{"formula": "Zr3PdPt2InAl2", "space_group": "Amm2", "property": "electric field gradients and quadrupole couplings", "method": {"name": "r²SCAN", "program": "our DFT code", "known_error": "These runs use's own PAW data, which differ from the ground state's."}, "notes": ["The gradients are for atoms at rest. Vzz is the tensor's principal value of largest size. A coupling is the size of eQVzz/h, for the isotope's tabulated quadrupole moment Q (Stone, IAEA, INDC(NDS)-0833, 2021). A site's number counts its element's sites in the structure's order.", "Spin–orbit coupling is left out, which can move the gradients at and beside Pt and In. In our tests it moved some heavy elements' by next to nothing, and Bi's in Bi₂Se₃ by over half.", "We haven't compared a gradient at Pt with measurement, so the known error doesn't cover it."], "caution": "Some of these results are doubtful; see the notes after them.", "structure": {"cell": {"a": 3.624, "b": 12.451, "c": 7.305}, "sites": [["Zr", "2a", 0, 0, 0], ["Zr", "4d", 0, 0.2051, 0.3993], ["Pd", "2a", 0, 0, 0.6172], ["Pt", "4e", 0.5, 0.1713, 0.0903], ["In", "2b", 0.5, 0, 0.341], ["Al", "4e", 0.5, 0.1292, 0.7293]], "relaxed_in": "r²SCAN", "starting_structure": "a calculated one from the Open Quantum Materials Database"}, "values": {"sites": {"Zr1": {"Vzz_1e21_V_per_m2": -3.88, "asymmetry": 0.79, "isotope": "91Zr", "quadrupole_coupling_size_MHz": 16.5, "highest_NQR_line_MHz": 4.51}, "Zr2": {"Vzz_1e21_V_per_m2": 5.88, "asymmetry": 0.46, "isotope": "91Zr", "quadrupole_coupling_size_MHz": 25.0, "highest_NQR_line_MHz": 7.22}, "Pd": {"Vzz_1e21_V_per_m2": 7.01, "asymmetry": 0.33, "isotope": "105Pd", "quadrupole_coupling_size_MHz": 112, "highest_NQR_line_MHz": 32.9}, "Pt": {"Vzz_1e21_V_per_m2": 27.9, "asymmetry": 0.41, "Vzz_axis": "along a"}, "In": {"Vzz_1e21_V_per_m2": -5.22, "asymmetry": 0.95, "isotope": "115In", "quadrupole_coupling_size_MHz": 97.4, "highest_NQR_line_MHz": 15.0}, "Al": {"Vzz_1e21_V_per_m2": 0.66, "asymmetry": 0.88, "isotope": "27Al", "quadrupole_coupling_size_MHz": 2.34, "highest_NQR_line_MHz": 0.633}}}, "ground_state": {"method": "r²SCAN", "program": "our DFT code", "energy_above_hull_meV_per_atom": 10, "magnetic_order": "none"}, "notes_on_the_results": {"notes": ["By Löwdin's projections in our DFT code, Pt's d orbitals hold 8.89 electrons, and dxy + dx²−y² − (dxz + dyz)/2 − dz² is −0.03, with z along the axis of Vzz. These counts move charge from anions to cations, so they compare only between sites with like neighbours, and to about 0.03 electron. A positive imbalance makes Vzz more positive, but uneven p orbitals, which aren't counted, often outweigh it.", "The gradient at Pd and Pt is what is left of large parts that cancel. In our repeats of gradients over 0.3 × 10²¹ V/m² that passed our other checks, our DFT code's and VASP's sizes differed by over a quarter at 3 of 36 sites of Pd.", "At Zr1, Zr2, Pd, In and Al, a coarser mesh of k-points may change the gradient by up to a quarter, or by 0.04 × 10²¹ V/m² where it is small.", "Where the asymmetry is near 1, Vzz's sign and axis say little."]}, "run_times": {"this_property": ["Our DFT code, r²SCAN single point with electric field gradients (9 atoms, 2,496 k-points): 3.2 min on 4 vCPUs (Intel Xeon).", "Our DFT code, r²SCAN single point with electric field gradients on a coarser k-mesh as a check (9 atoms, 1,176 k-points): 2.0 min on 4 vCPUs (Intel Xeon).", "Our DFT code, r²SCAN single point (9 atoms, 540 k-points): 53 s on 4 vCPUs (AMD EPYC).", "Together these used 24 vCPU-minutes."]}}